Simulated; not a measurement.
{"formula": "SiSe2", "space_group": "Ibam", "property": "relaxed structure and ground state", "method": {"name": "revPBE+D3", "program": "dft", "in_general": "The crystal is relaxed with density functional theory in a plane-wave PAW code, using revPBE+D3, with spin. That is revPBE, a GGA functional, with the D3(BJ) correction for dispersion forces. DFT starts from a learned potential's guess (PET-MAD or PET-OMat) where that lies near the starting structure, and from the starting structure too where the guess goes far. A few collinear magnetic orders are tried wherever a moment survives, and the relaxation keeps the starting symmetry unless such an order lowers it. All this is at 0 K, for perfectly ordered crystals, without zero-point energy, spin–orbit coupling or a Hubbard U."}, "structure": {"cell": {"a": 5.699, "b": 9.26, "c": 5.79}, "sites": [["Si", "4a", 0, 0, 0.25], ["Se", "8j", 0.2319, 0.1285, 0]], "relaxed_in": "revPBE+D3", "starting_structure": "a measured one from the Crystallography Open Database", "before_relaxation": {"space_group": "Ibam", "cell": {"a": 5.998, "b": 9.669, "c": 5.851}, "sites": [["Si", "4a", 0, 0, 0.25], ["Se", "8j", 0.2116, 0.1234, 0]]}}, "values": {"volume_Å3_per_atom": 25.46, "density_g_per_cm3": 4.04, "formation_energy_eV_per_atom": -0.365, "band_gap_eV": 1.36, "least_direct_gap_eV": 1.76, "magnetic_order": "none"}, "measured": ["Measured at an unlisted temperature: a = 5.998 Å, b = 9.669 Å and c = 5.851 Å (Peters and Krebs, Acta Crystallographica B 38, 1270, 1982; COD 2107125). The relaxed volume is 9.9% smaller. In the measured cell, the relaxed fractional coordinates put every atom within 0.14 Å of its measured place."], "notes_on_the_results": {"notes": ["Relaxed SiSe₂: space group Ibam, 6 atoms in the primitive cell, 25.46 Å³ per atom, 4.04 g/cm³", "Neighbours: Si has 4 Se at 2.29 Å [SiSe₄ tetrahedron, angles 102 to 117°]. Se has 2 Si at 2.29 Å (78° apart). The shortest Si–Si distance is 2.90 Å.", "The strongest bonds, judged by their lengths, form chains, and the shortest contact between those is Se–Se at 3.63 Å.", "Formation energy: −0.365 eV per atom, from Si (space group Fd-3m) and trigonal Se (space group P3_121).", "Magnetism: no moments survive from a start with parallel spins.", "Band gap (revPBE+D3): 1.36 eV, indirect, from a point near k = (0.58, 0, 0) to the zone-boundary point k = (0, 1, 0). The least direct gap is 1.76 eV, at the zone-boundary point k = (0, 1, 0). Here k is in the reciprocal axes of the conventional cell."]}, "run_times": {"this_calculation": ["revPBE+D3 single point (6 atoms, 48 k-points, spin-polarised): 5 s on 4 vCPUs (Intel Xeon).", "revPBE+D3 relaxation, 3 runs (6 atoms): from 8 s (72 k-points, 6 steps) to 20 s (245 k-points, 7 steps) on 4 vCPUs, summing to 38 s.", "revPBE+D3 single point with band energies, 3 runs (6 atoms, 72 k-points): from 5 s (bands at 19 k-points) to 7 s (bands at 74 k-points) on 4 vCPUs (Intel Xeon), summing to 17 s.", "s-dftd3, D3 dispersion energies at several volumes (6 atoms): 1 s on 4 vCPUs (AMD EPYC).", "Together these used 4.1 vCPU-minutes."]}}